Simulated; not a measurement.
{"formula": "La5Ga4", "space_group": "C2/m", "property": "electric field gradients and quadrupole couplings", "method": {"name": "r²SCAN", "program": "dft", "known_error": "In our tests on 74 crystals, 83 quadrupole couplings of various elements lay typically 10% from the measured ones, and within 25% four times in five, though small ones can be far off."}, "notes": ["The gradients are for atoms at rest. Vzz is the tensor's principal value of largest size. A coupling is the size of eQVzz/h, for the isotope's tabulated quadrupole moment Q (Stone, IAEA, INDC(NDS)-0833, 2021). A site's number counts its element's sites in the structure's order."], "caution": "Some of these results are doubtful; see the notes after them.", "values": {"sites": {"La1": {"Vzz_1e21_V_per_m2": 30.3, "asymmetry": 0.34, "isotope": "139La", "quadrupole_coupling_size_MHz": 151, "highest_NQR_line_MHz": 31.9}, "La2": {"Vzz_1e21_V_per_m2": 11.8, "asymmetry": 0.72, "isotope": "139La", "quadrupole_coupling_size_MHz": 58.6, "highest_NQR_line_MHz": 11.9}, "La3": {"Vzz_1e21_V_per_m2": -9.03, "asymmetry": 0.19, "isotope": "139La", "quadrupole_coupling_size_MHz": 45.0, "highest_NQR_line_MHz": 9.61}, "Ga1": {"Vzz_1e21_V_per_m2": -3.55, "asymmetry": 0.67, "Vzz_axis": "along b", "isotope": "69Ga", "quadrupole_coupling_size_MHz": 14.7, "highest_NQR_line_MHz": 7.88}, "Ga2": {"Vzz_1e21_V_per_m2": 2.67, "asymmetry": 0.64, "Vzz_axis": "at 84° to its shortest bond (to Ga)", "isotope": "69Ga", "quadrupole_coupling_size_MHz": 11.1, "highest_NQR_line_MHz": 5.9}}}, "structure": {"cell": {"a": 11.287, "b": 4.745, "c": 10.74, "beta": 116.43}, "sites": [["La", "2a", 0, 0, 0], ["La", "4i", 0.1117, 0, 0.4089], ["La", "4i", 0.242, 0, 0.8305], ["Ga", "4i", 0.3923, 0, 0.3802], ["Ga", "4i", 0.459, 0, 0.1765]], "relaxed_in": "r²SCAN", "starting_structure": "a calculated one from the Alexandria database"}, "ground_state": {"method": "r²SCAN", "program": "dft", "energy_above_hull_meV_per_atom": 28, "magnetic_order": "none"}, "notes_on_the_results": {"notes": ["By Löwdin's projections, Ga1's p orbital along the axis of Vzz holds 0.83 electrons, and the two across it 0.75 each on average; Ga2's p orbital along the axis of Vzz holds 0.81 electrons, and the two across it 0.78 each on average. These counts move charge from anions to cations, so they compare only between sites with like neighbours, and to about 0.03 electron. In our tests an imbalance of under 0.2 electron followed the gradient poorly.", "At La1, La2 and La3, a coarser mesh of k-points may change the gradient by up to a quarter, or by 0.04 × 10²¹ V/m² where it is small."]}, "run_times": {"this_property": ["r²SCAN single point with electric field gradients, 2 runs (9 atoms): 25 s (810 k-points) and 40 s (1,512 k-points) on 16 vCPUs (AMD EPYC).", "r²SCAN single point (9 atoms, 450 k-points): 22 s on 16 vCPUs (AMD EPYC).", "Together these used 23 vCPU-minutes."]}}